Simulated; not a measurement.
{"material": "amorphous Y₀.₆B₀.₄O₁.₅ on 4H-SiC", "family": "amorphous insulators on GaN and silicon carbide", "design": {"channel": "4H-SiC", "host": "Y", "guest": "B", "share": 0.4, "nitrogen": 0}, "what": "one cell of amorphous Y₀.₆B₀.₄O₁.₅", "formula": "Y26B18O66", "method": "Quenched from the melt with the learned potential PET-MAD, which also gave the vibrations, and relaxed with its cell in r²SCAN (our DFT code). The gap with vibrations is from one snapshot, so its difference from the gap at rest is noisy. A gap is at Γ. It passes over one filled level for every 20 anions, and up to as many empty ones that are spread over fewer than ten atoms. The optical permittivity is from r²SCAN in VASP.", "check_against_measurements": {"summary": "Barriers for holes were compared with 18 photoemission values from three groups, mostly of simple oxides on GaN. A change of insulator within one group's values was 0.63 eV off, against 1.03 eV for predicting no change, but among the metal oxides alone it was hardly better than predicting no change. Barriers for electrons failed the same check (1.6 eV off, no better than no change), and oxynitrides, the interface's own dipole and the other properties are unchecked.", "properties": {"barrier for holes": {"bar": "missed, with an error in a change of 0.63 eV, where 0.5 was allowed and predicting no change gives 1.03", "least_change_taken_as_resolved": "0.65 eV"}}, "failed": {"barrier for electrons": "an error in a change of 1.63 eV, against a bar of 0.50 and 1.60 for predicting no change"}}, "known_limit": "Against 12 measured cases on GaN and SiC, ten of this method's conduction edges were within about 0.8 eV, as often high as low. MgO's was about 3 eV too low, and that of an oxide of Al and Ti 1.5 eV too high. So a change in the barrier for electrons between insulators was no better than predicting none.", "caveats": ["By our own rule, a cell is partly crystallised if its cations' strongest Bragg peak is over half a perfect crystal's. Glassy ones have 0.15 to 0.4 of it, and some lie between.", "The hybrid's gaps of these glasses can miss those of real films by about 2 eV either way. Silica's is 9.9 eV against a measured 8.9 (Afanas'ev and Stesmans, 2000), and MgO's barriers on GaN are 2.3 eV for holes and 0.1 for electrons, against a measured 1.2 and 2.8 (Supardan and colleagues, 2019)."], "quench_ps": 15.3, "partly_crystallised": false, "density_g_cm3": 4.342, "optical_permittivity_zz": 3.384, "gap_ev": {"r2scan": 4.772, "hse06": 5.825, "dielectric_dependent_pbe0": 6.996, "dielectric_dependent_pbe0_with_vibrations": 6.558}, "cations": {"B": {"anions_around": 3.167, "median_bond_angstrom": 1.387}, "Y": {"anions_around": 6.962, "median_bond_angstrom": 2.332}}, "largest_force_left_ev_angstrom": 0.03, "structure_from_learned_potential": {"lattice_angstrom": [[11.102, 0.0, 0.0], [0.0, 11.102, 0.0], [0.0, 0.0, 11.102]], "sites_fractional": [["O", 0.363, 0.8621, 0.9198], ["B", 0.1745, 0.6312, 0.0641], ["O", 0.8672, 0.7451, 0.1171], ["O", 0.6676, 0.5756, 0.6736], ["B", 0.0237, 0.1353, 0.979], ["O", 0.7173, 0.3909, 0.4777], ["B", 0.2495, 0.4463, 0.7351], ["O", 0.5958, 0.6328, 0.3345], ["O", 0.462, 0.0651, 0.4581], ["Y", 0.3074, 0.7644, 0.2762], ["O", 0.2043, 0.9042, 0.1874], ["Y", 0.3818, 0.5211, 0.9834], ["O", 0.5793, 0.3436, 0.801], ["Y", 0.3819, 0.2482, 0.2956], ["O", 0.481, 0.7994, 0.1762], ["O", 0.0094, 0.161, 0.4251], ["O", 0.6147, 0.77, 0.5015], ["Y", 0.7949, 0.5067, 0.821], ["B", 0.6318, 0.7377, 0.3837], ["O", 0.1132, 0.7283, 0.3726], ["O", 0.2187, 0.325, 0.7181], ["B", 0.8249, 0.9312, 0.7563], ["B", 0.8002, 0.8964, 0.348], ["O", 0.0165, 0.2512, 0.0143], ["Y", 0.7069, 0.1221, 0.2446], ["O", 0.4962, 0.882, 0.6941], ["O", 0.5555, 0.5024, 0.0967], ["O", 0.9552, 0.4705, 0.9307], ["B", 0.3548, 0.0088, 0.4232], ["Y", 0.8089, 0.6879, 0.578], ["O", 0.2568, 0.1621, 0.9209], ["O", 0.2701, 0.614, 0.1379], ["Y", 0.5, 0.6767, 0.6577], ["O", 0.3379, 0.1079, 0.6395], ["O", 0.7946, 0.5381, 0.2119], ["Y", 0.8498, 0.9431, 0.0462], ["O", 0.3569, 0.4658, 0.789], ["Y", 0.6402, 0.428, 0.2963], ["O", 0.749, 0.9974, 0.4207], ["Y", 0.6619, 0.6874, 0.1431], ["O", 0.9343, 0.5642, 0.4727], ["Y", 0.1047, 0.0654, 0.2695], ["Y", 0.5564, 0.9201, 0.8823], ["O", 0.8167, 0.1478, 0.6284], ["O", 0.269, 0.0895, 0.3845], ["O", 0.9118, 0.6447, 0.7345], ["O", 0.992, 0.795, 0.9561], ["Y", 0.2315, 0.9771, 0.0097], ["Y", 0.0429, 0.3318, 0.8313], ["O", 0.1763, 0.2842, 0.2629], ["O", 0.2994, 0.1418, 0.1253], ["O", 0.3903, 0.2697, 0.5104], ["O", 0.3008, 0.7431, 0.7478], ["Y", 0.1739, 0.2129, 0.5486], ["Y", 0.9319, 0.0081, 0.5305], ["O", 0.3381, 0.8902, 0.4463], ["O", 0.1614, 0.5289, 0.706], ["O", 0.0899, 0.9344, 0.4305], ["O", 0.018, 0.1148, 0.8544], ["O", 0.7611, 0.971, 0.8536], ["O", 0.7725, 0.1221, 0.0585], ["O", 0.701, 0.811, 0.3057], ["Y", 0.1353, 0.5767, 0.5119], ["B", 0.5505, 0.9008, 0.1548], ["O", 0.0377, 0.0426, 0.059], ["O", 0.6431, 0.876, 0.0628], ["B", 0.3699, 0.76, 0.85], ["Y", 0.4042, 0.239, 0.801], ["B", 0.3999, 0.5225, 0.4273], ["O", 0.544, 0.1707, 0.6258], ["O", 0.5671, 0.255, 0.255], ["O", 0.8178, 0.2916, 0.268], ["O", 0.0297, 0.4458, 0.2678], ["O", 0.7176, 0.381, 0.0095], ["O", 0.466, 0.6845, 0.8708], ["B", 0.1192, 0.3744, 0.3178], ["Y", 0.5752, 0.3764, 0.6043], ["B", 0.0568, 0.0125, 0.7725], ["Y", 0.2703, 0.9217, 0.6544], ["O", 0.1326, 0.3893, 0.4439], ["O", 0.4323, 0.4424, 0.3408], ["O", 0.3511, 0.3273, 0.0151], ["Y", 0.6909, 0.2069, 0.9009], ["O", 0.8359, 0.2976, 0.7856], ["O", 0.6925, 0.5886, 0.9649], ["O", 0.8753, 0.8161, 0.4236], ["O", 0.1179, 0.7807, 0.5802], ["O", 0.9754, 0.2987, 0.6321], ["B", 0.1038, 0.8179, 0.4591], ["B", 0.8726, 0.2428, 0.6781], ["B", 0.6528, 0.4852, 0.0213], ["Y", 0.6159, 0.9841, 0.5677], ["O", 0.9478, 0.9369, 0.7421], ["O", 0.4528, 0.5229, 0.5411], ["O", 0.523, 0.1048, 0.8902], ["O", 0.86, 0.9554, 0.2467], ["O", 0.7683, 0.8812, 0.6589], ["O", 0.3092, 0.6064, 0.413], ["B", 0.9714, 0.7287, 0.054], ["B", 0.3009, 0.2146, 0.0261], ["O", 0.1931, 0.6214, 0.944], ["O", 0.5431, 0.0076, 0.2052], ["B", 0.433, 0.1595, 0.5601], ["Y", 0.0847, 0.7163, 0.7952], ["Y", 0.9055, 0.3496, 0.4353], ["Y", 0.9389, 0.6524, 0.2929], ["O", 0.0971, 0.0599, 0.6572], ["Y", 0.9011, 0.3883, 0.1138], ["O", 0.147, 0.9317, 0.82], ["O", 0.0587, 0.6567, 0.1118]]}, "structure_after_r2scan": {"lattice_angstrom": [[11.135, 0.111, 0.058], [0.111, 10.894, 0.03], [0.058, 0.03, 11.232]], "sites_fractional": [["O", 0.3687, 0.8544, 0.9126], ["B", 0.1784, 0.6348, 0.0675], ["O", 0.8692, 0.7467, 0.1205], ["O", 0.6725, 0.58, 0.6787], ["B", 0.0239, 0.1329, 0.9764], ["O", 0.7239, 0.3944, 0.4776], ["B", 0.2345, 0.4373, 0.7425], ["O", 0.5818, 0.6463, 0.3365], ["O", 0.4681, 0.0582, 0.4611], ["Y", 0.3141, 0.7527, 0.2803], ["O", 0.2043, 0.8864, 0.1823], ["Y", 0.3831, 0.511, 0.9908], ["O", 0.5556, 0.3476, 0.8191], ["Y", 0.3834, 0.2449, 0.2785], ["O", 0.4773, 0.812, 0.1748], ["O", 0.0098, 0.1592, 0.4209], ["O", 0.6219, 0.7734, 0.5053], ["Y", 0.8021, 0.5286, 0.829], ["B", 0.6289, 0.7468, 0.3869], ["O", 0.1191, 0.722, 0.3753], ["O", 0.2062, 0.3197, 0.7041], ["B", 0.8312, 0.9235, 0.7563], ["B", 0.7996, 0.9021, 0.3483], ["O", 0.0132, 0.2514, 0.0084], ["Y", 0.7086, 0.1259, 0.2447], ["O", 0.5043, 0.8842, 0.6923], ["O", 0.5585, 0.5124, 0.0976], ["O", 0.9603, 0.4724, 0.924], ["B", 0.367, 0.9979, 0.4186], ["Y", 0.8118, 0.6904, 0.5744], ["O", 0.2616, 0.1688, 0.9262], ["O", 0.2697, 0.6057, 0.143], ["Y", 0.4999, 0.6806, 0.645], ["O", 0.3368, 0.1067, 0.6326], ["O", 0.7919, 0.5435, 0.2199], ["Y", 0.8499, 0.9456, 0.0465], ["O", 0.3266, 0.4412, 0.8181], ["Y", 0.6364, 0.4347, 0.3048], ["O", 0.7511, 0.0048, 0.4231], ["Y", 0.6616, 0.6972, 0.1508], ["O", 0.937, 0.5652, 0.4722], ["Y", 0.1162, 0.06, 0.2636], ["Y", 0.5624, 0.908, 0.8793], ["O", 0.8, 0.1452, 0.632], ["O", 0.2826, 0.0728, 0.3677], ["O", 0.9147, 0.6551, 0.731], ["O", 0.9894, 0.7923, 0.9559], ["Y", 0.2329, 0.9645, 0.0076], ["Y", 0.0343, 0.326, 0.8212], ["O", 0.1751, 0.2781, 0.2649], ["O", 0.2853, 0.123, 0.1272], ["O", 0.3652, 0.2584, 0.4845], ["O", 0.3053, 0.7399, 0.74], ["Y", 0.175, 0.2087, 0.5351], ["Y", 0.9341, 0.0079, 0.5289], ["O", 0.349, 0.8778, 0.448], ["O", 0.1537, 0.5294, 0.7134], ["O", 0.0957, 0.9339, 0.4289], ["O", 0.016, 0.1125, 0.8526], ["O", 0.7671, 0.9527, 0.8563], ["O", 0.7728, 0.1298, 0.057], ["O", 0.6982, 0.8196, 0.3101], ["Y", 0.1355, 0.5733, 0.5191], ["B", 0.5454, 0.9147, 0.1534], ["O", 0.0398, 0.0388, 0.0555], ["O", 0.6415, 0.8871, 0.0664], ["B", 0.3729, 0.7505, 0.8427], ["Y", 0.3985, 0.2303, 0.7917], ["B", 0.4064, 0.5133, 0.4407], ["O", 0.5305, 0.1933, 0.6148], ["O", 0.5708, 0.2638, 0.2518], ["O", 0.8196, 0.2933, 0.2656], ["O", 0.0279, 0.4446, 0.263], ["O", 0.7223, 0.3947, 0.0045], ["O", 0.4665, 0.6687, 0.8584], ["B", 0.1177, 0.3731, 0.3151], ["Y", 0.608, 0.3831, 0.6286], ["B", 0.0584, 0.0102, 0.7695], ["Y", 0.2712, 0.9197, 0.6483], ["O", 0.1275, 0.3906, 0.4392], ["O", 0.431, 0.4453, 0.343], ["O", 0.3508, 0.3193, 0.0568], ["Y", 0.6799, 0.2167, 0.9086], ["O", 0.8089, 0.3125, 0.772], ["O", 0.696, 0.6083, 0.9718], ["O", 0.8779, 0.819, 0.4198], ["O", 0.119, 0.7804, 0.5794], ["O", 0.9604, 0.294, 0.6296], ["B", 0.1091, 0.8151, 0.4586], ["B", 0.8547, 0.2458, 0.6737], ["B", 0.6561, 0.5001, 0.0226], ["Y", 0.624, 0.0015, 0.577], ["O", 0.9535, 0.9323, 0.7404], ["O", 0.4696, 0.5016, 0.5483], ["O", 0.528, 0.0972, 0.8779], ["O", 0.8549, 0.9591, 0.2449], ["O", 0.7757, 0.8841, 0.6554], ["O", 0.3189, 0.6059, 0.4427], ["B", 0.9721, 0.7274, 0.0553], ["B", 0.2976, 0.209, 0.0374], ["O", 0.203, 0.6388, 0.9494], ["O", 0.5365, 0.0238, 0.2033], ["B", 0.4247, 0.1638, 0.5466], ["Y", 0.0874, 0.7194, 0.7965], ["Y", 0.908, 0.3509, 0.4299], ["Y", 0.9436, 0.6526, 0.2931], ["O", 0.0973, 0.0592, 0.6551], ["Y", 0.8996, 0.3883, 0.1133], ["O", 0.1512, 0.9303, 0.8175], ["O", 0.0598, 0.6538, 0.112]]}, "run_times": ["r²SCAN and HSE06 on the channel's crystal in our DFT code (8 atoms): 8 s on 16 vCPUs (Intel Xeon).", "melt, quench and vibrations of the glass with PET-MAD, 6 runs (110 atoms): 1,364 to 1,529 s each on 4 vCPUs (Intel Xeon).", "r²SCAN relaxation of the glass in our DFT code, 6 runs (110 atoms): 277 to 984 s each on 16 vCPUs (AMD EPYC, Intel Xeon).", "levels of the glass in our DFT code, once with HSE06 and twice with dielectric-dependent PBE0, 6 runs (110 atoms): 266 to 336 s each on 16 vCPUs (AMD EPYC).", "melt and quench of the insulator on the channel with PET-MAD, 10 runs (280 atoms): 741 to 1,425 s each on 16 vCPUs (AMD EPYC).", "r²SCAN relaxation of the stack in our DFT code, 10 runs (376 atoms): 195 to 433 s each on 16 vCPUs (AMD EPYC, Intel Xeon)."]}